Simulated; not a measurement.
{"material": "I4/mcm Ta₅Ge₃(101) on P-62m Pt₂Ge(11-21)", "family": "joints between two conductors", "design": {"substrate": "Pt2Ge", "film": "Ta5Ge3", "fit": 1}, "method": "One abrupt interface between two stoichiometric slabs in vacuum, at 0 K, with the film strained to the substrate. Indices are on the axes of each space group's standard setting. Each crystal was relaxed beforehand in r²SCAN+rVV10 in VASP. The learned potential PET-MAD ranked its faces and endings, and with D3 chose the arrangement, and but for magnetic metals and some other magnets set the film's thinning and inner displacements and each slab's far face, which DFT holds as they are. r²SCAN+rVV10 in our DFT code (PAW, 480 eV, dipole correction) relaxed up to 6 Å on each side of the interface, and the same atoms of each slab alone, for up to three pairs of endings. The values are those of the pair with the highest work of separation less the cost of its two cuts, which is the potential's less what the bare slabs gain in DFT.", "check_against_measurements": {"summary": "The works were compared with published values for 30 pairs. The 6 pairs of solid elements, whose values rest on estimated surface energies, were 0.27 J/m² off (root mean square), but the 24 of a metal on a carbide, nitride or boride, mostly measured as liquid drops and then raised by 28% (the median by which the solid metals' calculated surface energies exceed their liquids' measured surface tensions), were 1.3 J/m² too high on average, and their differences hardly beat predicting none (1.15 against 1.26 J/m²). The work functions of 41 faces, nearly all of elements, were 0.31 eV off, and 0.11 eV too low on average. Works between other compounds, and the distance, are unchecked. About a fifth of the library was added after this comparison: most of its magnets, ordered alloys and semimetals, every crystal of over 24 atoms, and those with Pr, Nd or a noble gas.", "properties": {"work of separation": {"bar": "missed, with an error in a change of 1.18 J/m², against a bar of 0.45 and 1.44 for predicting no change", "least_change_taken_as_resolved": "1.45 J/m²"}, "contact potential": {"bar": "missed, with an error in a change of 0.41 eV, against a bar of 0.30 and 0.82 for predicting no change", "least_change_taken_as_resolved": "0.45 eV"}}}, "warnings": ["Nothing tests how far the two crystals would react in time, or whether this interface could be grown. Other faces, endings or oxygen contents can give very different values."], "caution": "Some of these results are doubtful; see the notes after them.", "substrate": {"formula": "Pt2Ge", "space_group": "P-62m", "lattice_lengths_A": [6.712, 6.712, 3.548], "face": "(11-21)", "cells_in_the_ending": 1, "outer_planes_before_relaxing": "Pt₂Ge₂, Pt₃ at 0.7 Å, PtGe at 1.1 Å, Pt₂Ge₂ at 2.6 Å", "on_the_relaxed_bare_face": "each element's outermost atom lies at a depth of 0.0 Å for Pt and 0.0 Å for Ge", "bare_work_function_eV": 5.24}, "film": {"formula": "Ta5Ge3", "space_group": "I4/mcm", "lattice_lengths_A": [10.078, 10.078, 5.142], "face": "(101)", "cells_in_the_ending": 1, "outer_planes_before_relaxing": "Ta, Ta at 0.7 Å, TaGe at 1.2 Å, Ta₂Ge at 1.5 Å", "on_the_relaxed_bare_face": "each element's outermost atom lies at a depth of 0.0 Å for Ta and 0.8 Å for Ge", "note": "The lattice lengths are the unstrained crystal's, and the bare levels the strained film's.", "bare_work_function_eV": 4.0}, "fit": "1 cell of Ta₅Ge₃(101) on 1 of Pt₂Ge(11-21), with [1-1-1] along [1-213], in 56.8 Å² and 93 atoms; the film is strained by +2.8% and −3.1% in the plane and +0.2% along its normal", "values": {"work_of_separation_J_per_m2": 3.71, "shortest_distance_across_A": 2.53, "contact_potential_eV": -1.25}, "standard_errors": {}, "definitions": {"work_of_separation_J_per_m2": "The energy to part the interface into two relaxed slabs, with the film still strained.", "shortest_distance_across_A": "The shortest distance between an atom of the substrate and one of the film.", "contact_potential_eV": "The film's work function less the substrate's, on the bare faces that join."}, "search": ["the learned potential PET-MAD, with D3's dispersion, relaxed 48 placings of 3 pairs of endings, and has a work of separation of 4.00 J/m² for this one", "Pt₂Ge ends, before relaxing and in one cell of its face, in Pt₂Ge₂, Pt₃ at 0.7 Å, PtGe at 1.1 Å, Pt₂Ge₂ at 2.6 Å", "Ta₅Ge₃ ends, before relaxing and in one cell of its face, in Ta, Ta at 0.7 Å, TaGe at 1.2 Å, Ta₂Ge at 1.5 Å"], "other_endings": ["in the same DFT with Ta₅Ge₃ ending in Ta, TaGe at 0.6 Å, Ta₂Ge at 0.8 Å, Ge at 1.2 Å, which ranks 0.22 J/m² behind: contact potential −0.92 eV and work of separation 3.40 J/m², with a bare work function of 4.32 eV for Ta₅Ge₃ and Ge–Pt nearest across (its joined cell's furthest atom, of Pt, moved 1.45 Å; less sure, for a rearranged joined cell and a rearranged bare slab)", "in the same DFT with Ta₅Ge₃ ending in TaGe, Ta₂Ge at 0.4 Å, Ge at 0.8 Å, Ta at 1.2 Å, which ranks 0.49 J/m² behind: contact potential −1.04 eV and work of separation 3.21 J/m², with a bare work function of 4.21 eV for Ta₅Ge₃ and Ge–Pt nearest across (its joined cell's furthest atom, of Pt, moved 0.61 Å; less sure, for a rearranged bare slab)"], "bonding": "shortest distance across 2.53 Å (Ge–Pt, the film's atom first); contacts within 1.17 times their covalent radii and 0.7 Å of both atoms' shortest: Ge–Pt 7.0 per nm² at 2.53–2.97 Å, Ta–Pt 29.9 per nm² at 2.61–3.31 Å, Ta–Ge 8.8 per nm² at 2.77–3.07 Å", "structure": {"cell_A": [[7.592, 0.0, 0.0], [1.308, 7.478, 0.0], [0.0, 0.0, 38.4]], "symbols": "Ge Pt Pt Pt Pt Pt Pt Ge Ge Ge Pt Pt Pt Pt Pt Pt Ge Ge Ge Pt Pt Pt Pt Pt Pt Ge Ge Ge Pt Pt Pt Pt Pt Pt Ge Ge Ge Pt Pt Pt Pt Pt Pt Ge Ge Ge Ta Ta Ge Ta Ge Ta Ta Ge Ta Ta Ge Ta Ge Ta Ta Ge Ta Ta Ge Ta Ge Ta Ta Ge Ta Ta Ge Ta Ge Ta Ta Ge Ta Ta Ge Ta Ge Ta Ta Ge Ta Ta Ge Ta Ge Ta Ta", "substrate_atoms": 45, "positions_from_the_learned_potential_A": [[1.92, 6.76, 6.7], [3.5, 4.88, 6.99], [0.48, 1.74, 7.26], [7.11, 7.3, 7.25], [5.34, 2.68, 7.26], [8.38, 4.59, 7.67], [2.94, 0.03, 7.66], [5.9, 5.19, 7.32], [2.77, 2.58, 7.32], [6.33, 1.51, 9.14], [1.7, 7.02, 9.27], [6.25, 4.16, 9.56], [3.73, 2.05, 9.56], [3.5, 4.86, 9.71], [6.49, 6.92, 10.06], [0.97, 2.28, 10.07], [3.9, 7.47, 10.21], [8.46, 4.94, 10.22], [4.64, 3.52, 11.5], [6.29, 1.55, 11.67], [4.63, 6.07, 12.04], [2.12, 3.96, 12.04], [1.84, 6.84, 12.1], [3.5, 1.44, 12.44], [6.87, 4.28, 12.44], [0.94, 1.89, 12.63], [6.85, 6.91, 12.6], [2.71, 5.56, 13.99], [4.4, 3.6, 14.0], [1.86, 0.76, 14.59], [7.81, 5.87, 14.61], [5.24, 1.02, 14.66], [1.46, 3.44, 14.84], [4.98, 6.17, 14.8], [6.56, 3.6, 15.14], [3.44, 2.33, 15.94], [7.34, 0.41, 15.73], [1.5, 5.23, 17.04], [6.25, 2.15, 17.31], [4.07, 0.41, 17.41], [3.88, 3.76, 18.05], [6.28, 5.1, 17.19], [1.25, 0.3, 17.71], [3.9, 5.89, 16.89], [0.96, 2.95, 17.6], [7.79, 1.27, 31.7], [3.49, 7.06, 31.25], [5.2, 1.17, 31.33], [2.03, 4.78, 31.46], [7.08, 3.67, 30.95], [5.86, 5.98, 31.12], [2.43, 2.27, 30.48], [8.27, 6.66, 30.0], [4.82, 2.93, 29.38], [3.64, 5.25, 29.19], [4.26, 0.35, 29.09], [1.2, 4.16, 29.06], [7.19, 1.86, 28.88], [1.55, 0.18, 28.61], [6.34, 4.93, 28.32], [2.58, 2.47, 27.53], [7.32, 7.18, 27.16], [1.75, 5.59, 26.89], [4.67, 7.05, 26.76], [7.78, 3.34, 26.75], [5.28, 2.17, 26.63], [4.05, 4.44, 26.38], [0.59, 0.81, 25.96], [6.44, 5.06, 25.26], [2.98, 1.42, 24.85], [1.75, 3.7, 24.59], [3.7, 6.3, 24.47], [6.85, 2.55, 24.47], [5.29, 0.3, 24.34], [8.63, 6.17, 24.07], [4.44, 3.39, 23.7], [0.73, 0.93, 22.92], [5.42, 5.62, 22.53], [7.47, 4.04, 22.35], [2.77, 5.48, 22.13], [5.9, 1.78, 22.19], [3.45, 0.62, 22.05], [2.21, 2.94, 21.9], [7.54, 6.76, 21.36], [4.61, 3.57, 20.76], [2.32, 7.3, 20.33], [7.4, 2.18, 20.02], [1.81, 4.59, 19.73], [4.97, 1.13, 19.77], [4.68, 6.33, 19.67], [6.76, 4.71, 19.67], [2.56, 1.81, 19.49], [7.75, 6.96, 18.49]], "relaxed_positions_A": [[1.92, 6.76, 6.7], [3.5, 4.88, 6.99], [0.48, 1.74, 7.26], [7.11, 7.3, 7.25], [5.34, 2.68, 7.26], [8.38, 4.59, 7.67], [2.94, 0.03, 7.66], [5.9, 5.19, 7.32], [2.77, 2.58, 7.32], [6.33, 1.51, 9.14], [1.7, 7.02, 9.27], [6.25, 4.16, 9.56], [3.73, 2.05, 9.56], [3.5, 4.86, 9.71], [6.49, 6.92, 10.06], [0.97, 2.28, 10.07], [3.9, 7.47, 10.21], [8.46, 4.94, 10.22], [4.64, 3.52, 11.5], [6.29, 1.55, 11.67], [4.63, 6.07, 12.04], [2.12, 3.96, 12.04], [1.84, 6.84, 12.1], [3.5, 1.44, 12.44], [6.87, 4.28, 12.44], [0.95, 1.88, 12.58], [6.85, 6.9, 12.57], [2.78, 5.58, 13.99], [4.41, 3.64, 14.05], [1.87, 0.74, 14.53], [7.87, 5.88, 14.52], [5.38, 1.07, 14.63], [1.54, 3.42, 14.91], [5.06, 6.23, 14.83], [6.63, 3.6, 15.08], [3.51, 2.26, 15.93], [7.44, 0.34, 15.82], [1.47, 5.31, 16.99], [6.3, 2.06, 17.28], [4.06, 0.37, 17.43], [3.96, 3.82, 18.13], [6.32, 5.0, 17.22], [1.24, 0.13, 18.02], [3.93, 5.87, 16.87], [0.94, 3.0, 17.49], [7.75, 1.3, 31.76], [3.45, 7.09, 31.31], [5.17, 1.2, 31.39], [2.0, 4.81, 31.52], [7.04, 3.7, 31.01], [5.83, 6.01, 31.19], [2.39, 2.3, 30.54], [8.23, 6.69, 30.06], [4.78, 2.96, 29.44], [3.61, 5.28, 29.25], [4.22, 0.38, 29.15], [1.16, 4.19, 29.12], [7.16, 1.9, 28.94], [1.52, 0.21, 28.67], [6.3, 4.96, 28.38], [2.55, 2.5, 27.59], [7.29, 7.21, 27.22], [1.72, 5.62, 26.95], [4.64, 7.08, 26.82], [7.75, 3.37, 26.82], [5.24, 2.2, 26.7], [4.01, 4.47, 26.44], [0.56, 0.84, 26.03], [6.4, 5.09, 25.32], [2.95, 1.46, 24.91], [1.71, 3.73, 24.66], [3.67, 6.33, 24.53], [6.82, 2.58, 24.53], [5.26, 0.33, 24.4], [8.6, 6.19, 24.13], [4.43, 3.41, 23.73], [0.72, 0.99, 23.07], [5.4, 5.68, 22.62], [7.47, 4.09, 22.44], [2.74, 5.52, 22.16], [5.92, 1.82, 22.22], [3.44, 0.69, 22.09], [2.18, 2.98, 21.9], [7.55, 6.82, 21.45], [4.59, 3.61, 20.82], [2.38, 7.44, 20.54], [7.42, 2.22, 19.99], [1.83, 4.68, 19.69], [4.99, 1.19, 19.8], [4.7, 6.38, 19.76], [6.76, 4.74, 19.81], [2.59, 1.91, 19.42], [7.69, 6.92, 18.56]], "largest_force_eV_per_A": 0.033}, "notes_on_the_results": {"warnings": ["The joined cell has rearranged, moving an atom of Pt in Pt₂Ge by 1.6 Å, and another search could end elsewhere.", "Alone, the slab of Pt₂Ge has rearranged, moving an atom of Pt by 1.5 Å, much as in the joined cell. Its bare levels are that slab's, and the work is measured against it."]}, "run_times": ["structure search with the learned potential PET-MAD and D3 (93 atoms): 410 s on 16 vCPUs (AMD EPYC).", "r²SCAN+rVV10 relaxation of a slab in our DFT code, 7 runs (45 to 93 atoms): 45 to 197 s each on 16 vCPUs (AMD EPYC, Intel Xeon).", "r²SCAN+rVV10 single point of a slab in our DFT code, 7 runs (45 to 93 atoms): 32 to 150 s each on 16 vCPUs (AMD EPYC, Intel Xeon)."]}